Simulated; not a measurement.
{"step": "cyclo[CH2CH2CH2CH2CH]* → cyclo[CH2CH2CH2CHCH]* + H*", "face": "CoSi₂(110)", "about": "Part of a network of reactions for the thermal atomic layer deposition of CoSi2 on itself. The slab was cut from the crystal at rev-vdW-DF2's lattice (a = 5.349 Å), and is 7.6 Å thick, with its lowest 60% of atoms held and Co and Si outermost. In rev-vdW-DF2 its surface energy is 16% above that of the lowest face that was tried, (111), at chemical potentials midway between those of the film's equilibria with its two neighbouring solids. In rev-vdW-DF2's tests of this slab with Cl, CO and an adatom, a finer k-mesh than the energies' moved an energy of adsorption by up to 0.03 eV (1.8%), a wider cell (where the site was the same) by 0.02 eV (1.3%), and more held layers by 0.03 eV (1.8%), where the percentages are of those energies' mean size.", "method": "Plane-wave PAW DFT in our DFT code. rev-vdW-DF2 made the structures and vibrations, from starts that learned potentials proposed, and r²SCAN+rVV10, optB88-vdW and RPBE are single points on those structures. optB88-vdW is close kin to rev-vdW-DF2, so their agreement shows little, and RPBE has no dispersion, so it binds large fragments too weakly. A star marks what is adsorbed. Each fragment is alone in its cell on a clean face, where a film that grows is crowded and rough. Energies are electronic, with no zero-point energy unless they say so. The slab is Co30Si60, with its lowest 54 atoms held, in a cell of 1.21 nm² by 25 Å, with a dipole correction. Its k-mesh is 2×2 shifted for structures and 3×3 shifted for energies, which are extrapolated from a Gaussian smearing of 0.2 eV. Each energy had a search for lower electronic states. rev-vdW-DF2's also tested for a magnet, and the other methods have spin only where it found one. Wavenumbers are with the slab held still, so by the reduced mass the stretch of a bond to one of its atoms is too low, by up to about half where that atom is much the lighter. Reactants and products are each at their lowest found, and apart, from runs that aren't among those timed here. Atoms count as bonded within 1.22 times the sum of their covalent radii plus 0.1 Å, and hollows of different stacking aren't told apart.", "search": "The learned potential PET-MAD began 18 scans and 40 guesses with the bonds half made, and refined the lowest, which it also tried at 24 other places. Another learned potential climbed from 32 copies of the lowest tops. DFT tried 4 of the lowest paths, and a lower one may exist. Moves between sites and conformers are taken to be faster than the step. One calculator jumped between all these structures, which is the likely cause of any warning on its trajectory's energy.", "known_errors": ["Against 15 barriers of small molecules on Ru, Rh, Ir and NiAl, derived from measurements (three are those of functionals that match molecular beams, one of them RPBE), the mean absolute error was 0.41 eV (46% of the mean size) in rev-vdW-DF2, 0.50 (55%) in r²SCAN+rVV10, 0.35 (39%) in optB88-vdW and 0.16 (18%) in RPBE. On average rev-vdW-DF2 put the 7 from the gas 0.56 eV (77%) too low, the 5 splittings on the surface 0.29 eV (31%) too low and the 3 recombinations 0.28 eV (22%) too high. In rev-vdW-DF2, 29 differences between them of over 0.2 eV (0.87 on average) were 58% off, and 86% had the right sign. So rev-vdW-DF2 missed our pass mark (0.2 eV and 25%, with differences under 50% off and 85% right in sign). RPBE met it. Trends between faces are barely tested. No measured case had a halogen, a precursor or a large ligand, or was on Mo or a silicide.", "A random 162 steps were searched again on PET-MAD alone, about three times as hard and from another seed. In rev-vdW-DF2 its top was over 0.1 eV lower (about 14% of a typical barrier) in 24, and that much higher in 11. Only 10 of the lower ones were converged saddles that lead to the products, and those were at most 0.5 eV lower.", "As a test of the program alone, VASP made r²SCAN+rVV10 single points on the same structures for 1099 steps of smaller fragments without spin. Its barriers differed from our DFT code's by a mean 0.004 eV (0.6% of their mean size), and by at most 0.03."], "outcome": "The top is a saddle that was converged on DFT's forces, with a negative curvature along its mode. DFT relaxations from its two sides gave the structures before and after it. Those could stop at 0.05 eV/Å, so either may be a shelf and no true minimum.", "top_above_the_reactants_eV": {"rev-vdW-DF2": 0.64, "r²SCAN+rVV10": 0.55, "optB88-vdW": 0.78, "RPBE": 0.66, "range": "0.23 eV, 35% of their mean size (0.23 eV without RPBE)"}, "reaction_energy_eV": {"rev-vdW-DF2": -0.12, "r²SCAN+rVV10": -0.23, "optB88-vdW": -0.13, "RPBE": -0.13, "range": "0.11 eV, 72% of their mean size (0.11 eV without RPBE)", "signs": "agree"}, "rates": {"about": "By transition-state theory, at kT/h over the highest in free energy of the top and the two sides, with no tunnelling, diffusion or count of equivalent paths. Where two fragments meet, a constant is per site, and is to be multiplied by both coverages. The adsorbate's atoms vibrate harmonically on a rigid slab, with imaginary modes and those under 50 cm⁻¹ raised to that, which understates the entropy of what is loosely bound.", "°C": [200, 300, 400], "forward": {"rev-vdW-DF2_zero_point_change_to_the_top_eV": -0.12, "rev-vdW-DF2_prefactor_over_the_top_at_300_°C_per_s": "7.7e+12", "log10_rate_constant_per_s": {"rev-vdW-DF2": [7.3, 8.3, 9.0], "r²SCAN+rVV10": [8.2, 9.1, 9.7], "optB88-vdW": [5.7, 7.0, 8.0], "RPBE": [7.0, 8.1, 8.9], "range": [2.5, 2.1, 1.7], "range_without_RPBE": [2.5, 2.1, 1.7]}}, "backward": {"rev-vdW-DF2_zero_point_change_to_the_top_eV": -0.02, "rev-vdW-DF2_prefactor_over_the_top_at_300_°C_per_s": "2.0e+13", "log10_rate_constant_per_s": {"rev-vdW-DF2": [5.4, 6.9, 7.9], "r²SCAN+rVV10": [5.2, 6.6, 7.7], "optB88-vdW": [3.8, 5.5, 6.7], "RPBE": [5.0, 6.5, 7.6], "range": [1.6, 1.4, 1.2], "range_without_RPBE": [1.6, 1.4, 1.2]}}}, "in_rev-vdW-DF2": {"apart": {"cyclo[CH2CH2CH2CH2CH]*": "C to 1 Si", "cyclo[CH2CH2CH2CHCH]*": "C to 1 Si (×2)", "H*": "H to 1 Co and 1 Si"}, "along_the_path": {"before": {"eV_against_the_top_on_the_structures_mesh": -0.65, "parting_C3–H5_Å": 1.11, "bonded": "C to 1 Si"}, "top": {"eV_against_the_top_on_the_structures_mesh": 0.0, "parting_C3–H5_Å": 1.55, "bonded": "C to 1 Co (×2); H to 1 Co and 1 Si"}, "after": {"eV_against_the_top_on_the_structures_mesh": -0.14, "parting_C3–H5_Å": 2.18, "bonded": "C to 1 Co (×2); H to 1 Co and 1 Si"}}, "at_the_top": {"bonds_to_the_slab_Å": {"C1–Co(s)": [2.13], "C3–Co(s)": [2.1], "H5–Co(s)": [1.57], "H5–Si(s)": [1.9]}, "own_bonds_Å": {"C1–C3": 1.46, "C3–C6": 1.53, "C6–C9": 1.53, "C1–C12": 1.54, "C9–C12": 1.53}, "bader_charge_e": -0.26, "bader_charges_e": {"C1": -0.22, "C3": -0.11, "C6": 0.04, "C9": 0.03, "C12": 0.03}, "work_function_eV": {"clean": 5.09, "with_it": 4.32}, "d_band_centre_of_the_bonded_atoms_when_clean_eV": -1.17, "largest_move_of_a_slab_atom_Å": 0.31, "wavenumbers_cm-1": "728i 48 71 84 178 225 253 332 477 572 671 734 815 834 880 898 918 957 1005 1024 1065 1092 1132 1160 1208 1224 1262 1271 1303 1324 1417 1427 1440 1700 2907 2925 2934 2941 2980 3000 3006 3015", "structure_Å": "C1 0.00 0.00 1.99; H2 -0.82 -0.72 1.88; C3 1.30 -0.53 2.38; H4 1.39 -1.61 2.55; H5 2.44 -0.53 1.33; C6 1.93 0.39 3.42; H7 3.01 0.55 3.28; H8 1.80 -0.10 4.40; C9 1.12 1.69 3.35; H10 1.07 2.22 4.31; H11 1.56 2.38 2.62; C12 -0.27 1.24 2.86; H13 -0.89 0.89 3.71; H14 -0.83 2.05 2.37; Co(s) 1.30 -0.18 0.31; Si(s) 3.27 -1.58 -0.01"}}, "run_times": ["a search for a fragment's poses with the learned potential PET-MAD (104 atoms): 668 s on 16 vCPUs (AMD EPYC).", "a search for a step's saddles with the learned potential PET-MAD (104 atoms): 902 s on 16 vCPUs (AMD EPYC).", "rev-vdW-DF2 search for a saddle and its ends in our DFT code, with the learned potential PET-MAD choosing the steps, 2 runs (104 atoms): 899 to 1,208 s each on 16 vCPUs (AMD EPYC, Intel Xeon).", "rev-vdW-DF2 relaxation of a slab in our DFT code (90 atoms): 25 s on 16 vCPUs (AMD EPYC).", "rev-vdW-DF2 single point on a slab in our DFT code, with a search for lower electronic states, 3 runs (90 to 104 atoms): 59 to 595 s each on 16 vCPUs (AMD EPYC, Intel Xeon).", "r²SCAN+rVV10 single point on a slab in our DFT code, with a search for lower electronic states, 2 runs (90 to 104 atoms): 132 to 302 s each on 16 vCPUs (AMD EPYC, Intel Xeon).", "optB88-vdW single point on a slab in our DFT code, with a search for lower electronic states, 2 runs (90 to 104 atoms): 77 to 154 s each on 16 vCPUs (Intel Xeon).", "RPBE single point on a slab in our DFT code, with a search for lower electronic states, 2 runs (90 to 104 atoms): 38 to 46 s each on 16 vCPUs (AMD EPYC).", "searches for saddles and their ends with a learned potential, and not DFT (104 atoms): 23 s on one shared H100.", "rev-vdW-DF2 force constants of an adsorbate by finite differences in our DFT code, 3 runs (104 atoms): 609 to 895 s each on 16 vCPUs (Intel Xeon)."]}